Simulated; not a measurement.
{"material": "β-AlGaO₃/β-Al₀.₅Ga₁.₅O₃ on β-Ga₂O₃(001)", "family": "junctions of β-Ga₂O₃'s alloys", "design": {"substrate": "beta-Ga2O3", "face": "001", "first": "beta-AlGaO3", "second": "beta-Al0.5Ga1.5O3"}, "junction": "β-AlGaO₃/β-Al₀.₅Ga₁.₅O₃ on β-Ga₂O₃(001)", "structure": "β-gallia", "substrate": "β-Ga₂O₃", "face": "(001)", "method": {"program": "dft", "version": "0.2.0 for most permittivities and relaxations of superlattices", "settings": "PAW at 520 eV. Each layer is relaxed in r²SCAN as a strained bulk crystal. Its band edges are those of a dielectric-dependent hybrid, which is PBE0 with its share of exact exchange set once to the inverse of the layer's electronic permittivity in r²SCAN. r²SCAN adds the shifts from a finer k-mesh and from spin–orbit coupling. The potentials at the atoms of an r²SCAN superlattice line up the two layers, whose middles are held while the interfaces relax, and the barriers are the mean of its two interfaces'."}, "check_against_measurements": {"summary": "The barrier for electrons was compared with 10 measured junctions of β-(Al,Ga)₂O₃ on β-Ga₂O₃ (Bhuiyan et al., 2020, 2021 and 2023; Wakabayashi et al., 2018), each a valence offset from photoemission plus measured gaps, with up to 52% Al, which was rounded to eighths. Its mean error was 0.07 eV in a value and 0.12 eV in a change between two junctions, but nine of the ten come from one laboratory and are uncertain by 0.15 to 0.2 eV, and four are on (100), which isn't offered here since its calculated value depends by up to 0.2 eV on where the alloy's cell is cut. The barrier for holes, on which the type of alignment rests, failed its check, and the face's effect, alloys with In or more Al, other substrates and the gaps are unchecked.", "properties": {"barrier for electrons": {"bar": "met", "least_change_taken_as_resolved": "0.2 eV"}}, "failed": {"barrier for holes": "an error in a change of 0.133 eV, against a bar of 0.06 and 0.125 for predicting no change"}}, "warnings": "An alloy is one small ordered cell, the interfaces are undoped, and the atoms don't vibrate. Whether a layer could be grown, or would relax its strain, separate or take another structure, is untested.", "definitions": "The barrier for electrons is the second layer's conduction edge less the first's, and that for holes is the first's valence edge less the second's. Of the four methods, the last is the result, and the only one that the check against measurements speaks of. The substrate only sets the lattice in the plane. Strain is positive under tension, against a lattice that in an alloy is interpolated linearly between calculated ones.", "barriers_from_the_first_layer_into_the_second_eV": {"r²SCAN": {"electrons": -0.449, "holes": -0.023}, "HSE06": {"electrons": -0.426, "holes": -0.042}, "dielectric-dependent hybrid": {"electrons": -0.494, "holes": -0.159}, "that hybrid with spin–orbit coupling": {"electrons": -0.494, "holes": -0.159}}, "calculated_alignment": "straddling (type I)", "layers": [{"material": "β-AlGaO₃", "is_an_ordered_model_of_an_alloy": true, "strains_along_the_cell_vectors_in_the_plane_percent": [1.85, 2.19], "principal_strains_in_the_plane_percent": [1.85, 2.19], "strain_along_the_growth_percent": -1.2, "mean_bonds_A": {"Al–O": 1.953, "Ga–O in tetrahedra": 1.854}, "electronic_permittivity_r2scan": 3.37, "share_of_exact_exchange": 0.297, "orbitals_of_the_edges_r2scan": {"valence": {"O 2p": 0.987, "Ga 3d": 0.01}, "conduction": {"O 2s": 0.306, "O 2p": 0.055, "Al 3s": 0.208, "Ga 4s": 0.427}}, "gap_eV": {"r²SCAN": 3.703, "HSE06": 4.825, "dielectric-dependent hybrid": 6.044, "that hybrid with spin–orbit coupling": 6.044}, "structure_before_relaxing_A": {"symbols": ["O", "O", "O", "O", "O", "O", "O", "O", "O", "O", "O", "O", "Al", "Al", "Al", "Al", "Ga", "Ga", "Ga", "Ga"], "cell": [[12.254, 0.0, 0.0], [0.0, 3.039, 0.0], [-1.359069, 0.0, 5.479847]], "positions": [[1.872412, 0.0, 0.602783], [7.999412, 1.5195, 0.602783], [5.728703, 0.0, 1.408321], [11.855703, 1.5195, 1.408321], [9.540145, 0.0, 2.394693], [3.413145, 1.5195, 2.394693], [1.354786, 0.0, 3.085154], [7.481786, 1.5195, 3.085154], [5.166228, 0.0, 4.071526], [-0.960772, 1.5195, 4.071526], [9.022519, 0.0, 4.877064], [2.895519, 1.5195, 4.877064], [7.660892, 0.0, 1.720672], [1.533892, 1.5195, 1.720672], [3.234039, 0.0, 3.759175], [9.361039, 1.5195, 3.759175], [10.872531, 0.0, 1.123369], [4.745531, 1.5195, 1.123369], [0.0224, 0.0, 4.356478], [6.1494, 1.5195, 4.356478]]}, "structure_after_relaxing_A": {"symbols": ["O", "O", "O", "O", "O", "O", "O", "O", "O", "O", "O", "O", "Al", "Al", "Al", "Al", "Ga", "Ga", "Ga", "Ga"], "cell": [[12.254, 0.0, 0.0], [0.0, 3.039, 0.0], [-1.439284, 0.0, 5.479322]], "positions": [[1.796307, -0.0, 0.633096], [7.923307, 1.5195, 0.633096], [5.776248, -0.0, 1.439448], [11.903248, 1.5195, 1.439448], [9.463234, 0.0, 2.381078], [3.336234, 1.5195, 2.381078], [1.351483, -0.0, 3.098244], [7.478483, 1.5195, 3.098244], [5.038468, -0.0, 4.039874], [-1.088532, 1.5195, 4.039874], [9.01841, 0.0, 4.846226], [2.89141, 1.5195, 4.846226], [7.634538, -0.0, 1.730602], [1.507538, 1.5195, 1.730602], [3.180178, 0.0, 3.74872], [9.307178, 1.5195, 3.74872], [10.885902, -0.0, 1.147825], [4.758902, 1.5195, 1.147825], [-0.071186, 0.0, 4.331497], [6.055814, 1.5195, 4.331497]]}}, {"material": "β-Al₀.₅Ga₁.₅O₃", "is_an_ordered_model_of_an_alloy": true, "strains_along_the_cell_vectors_in_the_plane_percent": [0.92, 1.06], "principal_strains_in_the_plane_percent": [0.92, 1.06], "strain_along_the_growth_percent": -0.59, "mean_bonds_A": {"Al–O": 1.951, "Ga–O": 1.999, "Ga–O in tetrahedra": 1.849}, "electronic_permittivity_r2scan": 3.57, "share_of_exact_exchange": 0.28, "orbitals_of_the_edges_r2scan": {"valence": {"O 2p": 0.985, "Ga 3d": 0.01}, "conduction": {"O 2s": 0.305, "O 2p": 0.045, "Al 3s": 0.077, "Ga 4s": 0.563, "Ga 4p": 0.009}}, "gap_eV": {"r²SCAN": 3.231, "HSE06": 4.358, "dielectric-dependent hybrid": 5.39, "that hybrid with spin–orbit coupling": 5.391}, "structure_before_relaxing_A": {"symbols": ["O", "O", "O", "O", "O", "O", "O", "O", "O", "O", "O", "O", "Al", "Ga", "Al", "Ga", "Ga", "Ga", "Ga", "Ga"], "cell": [[12.254, 0.0, 0.0], [0.0, 3.039, 0.0], [-1.37286, 0.0, 5.559952]], "positions": [[1.870895, 0.0, 0.611595], [7.997895, 1.5195, 0.611595], [5.725159, 0.0, 1.428908], [11.852159, 1.5195, 1.428908], [9.534118, 0.0, 2.429699], [3.407118, 1.5195, 2.429699], [1.347022, 0.0, 3.130253], [7.474022, 1.5195, 3.130253], [5.155981, 0.0, 4.131044], [-0.971019, 1.5195, 4.131044], [9.010245, 0.0, 4.948357], [2.883245, 1.5195, 4.948357], [7.656562, 0.0, 1.745825], [1.529562, 1.5195, 1.745825], [3.224578, 0.0, 3.814127], [9.351578, 1.5195, 3.814127], [10.869704, 0.0, 1.13979], [4.742704, 1.5195, 1.13979], [0.011436, 0.0, 4.420162], [6.138436, 1.5195, 4.420162]]}, "structure_after_relaxing_A": {"symbols": ["O", "O", "O", "O", "O", "O", "O", "O", "O", "O", "O", "O", "Al", "Ga", "Al", "Ga", "Ga", "Ga", "Ga", "Ga"], "cell": [[12.254, 0.0, 0.0], [0.0, 3.039, 0.0], [-1.407166, 0.0, 5.559768]], "positions": [[1.867598, 0.0, 0.611513], [7.915842, 1.5195, 0.636175], [5.770689, 0.0, 1.440242], [11.859585, 1.5195, 1.445513], [9.446113, -0.0, 2.381361], [3.41795, 1.5195, 2.460715], [1.400721, 0.0, 3.178407], [7.428883, 1.5195, 3.099052], [5.076145, -0.0, 4.119525], [-1.012752, 1.5195, 4.114254], [8.979236, -0.0, 4.948254], [2.930992, 1.5195, 4.923593], [7.609918, -0.0, 1.73803], [1.535847, 1.5195, 1.765128], [3.236915, 0.0, 3.821738], [9.310986, 1.5195, 3.79464], [10.857076, 0.0, 1.156322], [4.765318, 1.5195, 1.150138], [-0.010243, 0.0, 4.403445], [6.081516, 1.5195, 4.40963]]}}], "superlattice": {"thicknesses_A": {"β-Al₀.₅Ga₁.₅O₃": 13.9, "β-AlGaO₃": 13.7}, "atoms_held": [1, 4, 7, 10, 13, 16, 19, 21, 23, 25, 26, 28, 31, 34, 37, 39, 41, 44, 46, 48, 51, 53, 54, 56, 58, 60, 63, 66, 69, 72, 75, 78, 80, 82, 85, 88, 91, 93, 95, 98], "structure_before_relaxing_A": {"symbols": ["O", "O", "O", "O", "O", "O", "O", "O", "O", "O", "O", "O", "O", "O", "O", "O", "O", "O", "O", "O", "O", "O", "O", "O", "O", "O", "O", "O", "O", "O", "Al", "Al", "Al", "Ga", "Ga", "Ga", "Al", "Al", "Ga", "Ga", "Ga", "Ga", "Ga", "Ga", "Ga", "Ga", "Ga", "Ga", "Ga", "Ga", "O", "O", "O", "O", "O", "O", "O", "O", "O", "O", "O", "O", "O", "O", "O", "O", "O", "O", "O", "O", "O", "O", "O", "O", "O", "O", "O", "O", "O", "O", "Al", "Al", "Al", "Al", "Al", "Al", "Al", "Al", "Al", "Al", "Ga", "Ga", "Ga", "Ga", "Ga", "Ga", "Ga", "Ga", "Ga", "Ga"], "cell": [[12.254, 0.0, 0.0], [0.0, 3.039, 0.0], [5.137875, 0.0, 27.597725]], "positions": [[1.867598, 0.0, 0.611513], [12.714432, 0.0, 6.171281], [11.307266, 0.0, 11.731049], [7.915842, 1.5195, 0.636175], [6.508676, 1.5195, 6.195943], [5.10151, 1.5195, 11.755711], [5.770689, 0.0, 1.440242], [4.363523, 0.0, 7.00001], [2.956357, 0.0, 12.559778], [11.859585, 1.5195, 1.445513], [10.452419, 1.5195, 7.005281], [9.045253, 1.5195, 12.565049], [9.446113, 0.0, 2.381361], [8.038947, 0.0, 7.941129], [6.631781, 0.0, 13.500897], [3.41795, 1.5195, 2.460715], [2.010784, 1.5195, 8.020483], [12.857618, 1.5195, 13.580251], [1.400721, 0.0, 3.178407], [12.247555, 0.0, 8.738175], [7.428883, 1.5195, 3.099052], [6.021717, 1.5195, 8.65882], [5.076145, 0.0, 4.119525], [3.668979, 0.0, 9.679293], [11.241248, 1.5195, 4.114254], [9.834082, 1.5195, 9.674022], [8.979236, 0.0, 4.948254], [7.57207, 0.0, 10.508022], [2.930992, 1.5195, 4.923593], [13.777826, 1.5195, 10.483361], [7.609918, 0.0, 1.73803], [6.202752, 0.0, 7.297798], [4.795586, 0.0, 12.857566], [1.535847, 1.5195, 1.765128], [12.382681, 1.5195, 7.324896], [10.975515, 1.5195, 12.884664], [3.236915, 0.0, 3.821738], [1.829749, 0.0, 9.381506], [9.310986, 1.5195, 3.79464], [7.90382, 1.5195, 9.354408], [10.857076, 0.0, 1.156322], [9.44991, 0.0, 6.71609], [8.042744, 0.0, 12.275858], [4.765318, 1.5195, 1.150138], [3.358152, 1.5195, 6.709906], [14.204986, 1.5195, 12.269674], [12.243757, 0.0, 4.403445], [10.836591, 0.0, 9.963213], [6.081516, 1.5195, 4.40963], [4.67435, 1.5195, 9.969398], [9.81275, 0.0, 17.272177], [8.373466, 0.0, 22.751499], [3.68575, 1.5195, 17.272177], [14.500466, 1.5195, 22.751499], [13.792691, 0.0, 18.078529], [12.353407, 0.0, 23.557851], [7.665691, 1.5195, 18.078529], [6.226407, 1.5195, 23.557851], [5.225677, 0.0, 19.020159], [16.040393, 0.0, 24.499481], [11.352677, 1.5195, 19.020159], [9.913393, 1.5195, 24.499481], [10.80721, 0.0, 14.258003], [9.367926, 0.0, 19.737325], [7.928642, 0.0, 25.216647], [4.68021, 1.5195, 14.258003], [15.494926, 1.5195, 19.737325], [14.055642, 1.5195, 25.216647], [14.494195, 0.0, 15.199633], [13.054911, 0.0, 20.678955], [11.615627, 0.0, 26.158277], [8.367195, 1.5195, 15.199633], [6.927911, 1.5195, 20.678955], [5.488627, 1.5195, 26.158277], [6.220137, 0.0, 16.005985], [4.780853, 0.0, 21.485307], [15.595569, 0.0, 26.964629], [12.347137, 1.5195, 16.005985], [10.907853, 1.5195, 21.485307], [9.468569, 1.5195, 26.964629], [15.650981, 0.0, 18.369683], [14.211697, 0.0, 23.849005], [9.523981, 1.5195, 18.369683], [8.084697, 1.5195, 23.849005], [12.635905, 0.0, 14.908479], [11.196621, 0.0, 20.387801], [9.757337, 0.0, 25.867123], [6.508905, 1.5195, 14.908479], [5.069621, 1.5195, 20.387801], [15.884337, 1.5195, 25.867123], [6.648345, 0.0, 17.786906], [5.209061, 0.0, 23.266228], [12.775345, 1.5195, 17.786906], [11.336061, 1.5195, 23.266228], [9.384541, 0.0, 15.491256], [7.945257, 0.0, 20.970578], [6.505973, 0.0, 26.4499], [3.257541, 1.5195, 15.491256], [14.072257, 1.5195, 20.970578], [12.632973, 1.5195, 26.4499]]}, "structure_after_relaxing_A": {"symbols": ["O", "O", "O", "O", "O", "O", "O", "O", "O", "O", "O", "O", "O", "O", "O", "O", "O", "O", "O", "O", "O", "O", "O", "O", "O", "O", "O", "O", "O", "O", "Al", "Al", "Al", "Ga", "Ga", "Ga", "Al", "Al", "Ga", "Ga", "Ga", "Ga", "Ga", "Ga", "Ga", "Ga", "Ga", "Ga", "Ga", "Ga", "O", "O", "O", "O", "O", "O", "O", "O", "O", "O", "O", "O", "O", "O", "O", "O", "O", "O", "O", "O", "O", "O", "O", "O", "O", "O", "O", "O", "O", "O", "Al", "Al", "Al", "Al", "Al", "Al", "Al", "Al", "Al", "Al", "Ga", "Ga", "Ga", "Ga", "Ga", "Ga", "Ga", "Ga", "Ga", "Ga"], "cell": [[12.254, 0.0, 0.0], [0.0, 3.039, 0.0], [5.137875, 0.0, 27.597725]], "positions": [[1.853454, -0.0, 0.602802], [12.714432, 0.0, 6.171281], [11.300654, -0.0, 11.726902], [7.923764, 1.5195, 0.645178], [6.508676, 1.5195, 6.195943], [5.11473, 1.5195, 11.75921], [5.775531, 0.0, 1.443829], [4.363523, 0.0, 7.00001], [2.973574, 0.0, 12.564716], [11.852529, 1.5195, 1.458113], [10.452419, 1.5195, 7.005281], [9.032541, 1.5195, 12.543426], [9.449974, 0.0, 2.379617], [8.038947, 0.0, 7.941129], [6.636635, 0.0, 13.532489], [3.413179, 1.5195, 2.459076], [2.010784, 1.5195, 8.020483], [12.846858, 1.5195, 13.560502], [1.399489, -0.0, 3.177478], [12.247555, 0.0, 8.738175], [7.430983, 1.5195, 3.102403], [6.021717, 1.5195, 8.65882], [5.075021, -0.0, 4.117583], [3.668979, 0.0, 9.679293], [11.240747, 1.5195, 4.123191], [9.834082, 1.5195, 9.674022], [8.979236, 0.0, 4.948254], [7.561537, -0.0, 10.50618], [2.930992, 1.5195, 4.923593], [13.783148, 1.5195, 10.48477], [7.614435, 0.0, 1.747728], [6.202752, 0.0, 7.297798], [4.819934, 0.0, 12.863795], [1.527694, 1.5195, 1.759842], [12.382681, 1.5195, 7.324896], [10.954931, 1.5195, 12.873968], [3.233073, -0.0, 3.821115], [1.829749, 0.0, 9.381506], [9.316345, 1.5195, 3.794674], [7.90382, 1.5195, 9.354408], [10.855404, -0.0, 1.140613], [9.44991, 0.0, 6.71609], [8.023624, -0.0, 12.277974], [4.767808, 1.5195, 1.160783], [3.358152, 1.5195, 6.709906], [14.213789, 1.5195, 12.268968], [12.243757, 0.0, 4.403445], [10.834513, -0.0, 9.960354], [6.081516, 1.5195, 4.40963], [4.677033, 1.5195, 9.971606], [9.804963, -0.0, 17.271256], [8.373466, 0.0, 22.751499], [3.691588, 1.5195, 17.274107], [14.500466, 1.5195, 22.751499], [13.792691, 0.0, 18.078529], [12.352467, -0.0, 23.556385], [7.665691, 1.5195, 18.078529], [6.226586, 1.5195, 23.564333], [5.225677, 0.0, 19.020159], [16.040142, -0.0, 24.498357], [11.352677, 1.5195, 19.020159], [9.915805, 1.5195, 24.50272], [10.809474, 0.0, 14.288877], [9.367926, 0.0, 19.737325], [7.932524, 0.0, 25.214492], [4.669752, 1.5195, 14.239721], [15.494926, 1.5195, 19.737325], [14.052531, 1.5195, 25.215786], [14.511954, 0.0, 15.203544], [13.054911, 0.0, 20.678955], [11.6212, 0.0, 26.162032], [8.355538, 1.5195, 15.181445], [6.927911, 1.5195, 20.678955], [5.483619, 1.5195, 26.167118], [6.213077, -0.0, 16.001445], [4.780853, 0.0, 21.485307], [15.586265, -0.0, 26.956128], [12.361334, 1.5195, 16.007921], [10.907853, 1.5195, 21.485307], [9.476126, 1.5195, 26.973206], [15.650981, 0.0, 18.369683], [14.207972, -0.0, 23.84851], [9.523981, 1.5195, 18.369683], [8.089598, 1.5195, 23.849101], [12.661631, 0.0, 14.91309], [11.196621, 0.0, 20.387801], [9.762583, 0.0, 25.876625], [6.490415, 1.5195, 14.898463], [5.069621, 1.5195, 20.387801], [15.878227, 1.5195, 25.862334], [6.645674, -0.0, 17.784233], [5.209061, 0.0, 23.266228], [12.777298, 1.5195, 17.788423], [11.336061, 1.5195, 23.266228], [9.366656, -0.0, 15.494283], [7.945257, 0.0, 20.970578], [6.505149, -0.0, 26.433495], [3.26636, 1.5195, 15.491289], [14.072257, 1.5195, 20.970578], [12.636204, 1.5195, 26.460915]]}}, "run_times": ["r²SCAN relaxation of a strained layer in the DFT code (20 atoms): 17 s on 16 vCPUs (AMD EPYC).", "r²SCAN bands and permittivity of a strained layer in the DFT code (20 atoms): 202 s on 16 vCPUs (AMD EPYC).", "r²SCAN, HSE06, dielectric-dependent hybrid and spin–orbit levels of a strained layer in the DFT code (20 atoms): 48 s on 16 vCPUs (AMD EPYC).", "r²SCAN relaxation of a strained layer in the DFT code (20 atoms): 18 s on 16 vCPUs (AMD EPYC).", "r²SCAN bands and permittivity of a strained layer in the DFT code (20 atoms): 69 s on 16 vCPUs (AMD EPYC).", "r²SCAN, HSE06, dielectric-dependent hybrid and spin–orbit levels of a strained layer in the DFT code (20 atoms): 55 s on 16 vCPUs (AMD EPYC).", "r²SCAN relaxation of the superlattice (100 atoms): 71 s on 16 vCPUs (AMD EPYC)."]}